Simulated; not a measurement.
{"formula": "Y4RuAl12", "space_group": "Im-3m", "property": "plasma frequency and Fermi velocity", "method": {"name": "r²SCAN", "program": "The DFT code and BoltzTraP2 26.3.1", "known_error": "In our tests on 28 metals, its plasma frequencies missed the measured ones by 13% in the median and were mostly too high, most of all in the magnets Fe and FeSn, at 1.7 and 2.6 times the measured."}, "notes": ["BoltzTraP2 interpolated the bands from 444 irreducible k-points. The sums over the Fermi surface are at 300 K, without spin–orbit coupling. The plasma frequency is Drude's, unscreened. All electrons are taken to have one mean free path λ, which isn't calculated. Correlations that make electrons heavier are left out."], "structure": {"cell": {"a": 8.614}, "sites": [["Y", "8c", 0.25, 0.25, 0.25], ["Ru", "2a", 0, 0, 0], ["Al", "12d", 0.25, 0, 0.5], ["Al", "12e", 0.2839, 0, 0]], "relaxed_in": "r²SCAN", "starting_structure": "a calculated one from the Alexandria database"}, "values": {"plasma_frequency_eV": 3.51, "rms_fermi_velocity_1e5_m_per_s": 4.48, "resistivity_times_mean_free_path_1e-16_ohm_m2": 20.1}, "ground_state": {"method": "r²SCAN", "program": "dft", "energy_above_hull_meV_per_atom": 46, "magnetic_order": "none"}, "notes_on_the_results": {"notes": ["On their own k-mesh, these sums have 0.44 states per eV and atom at the Fermi level."]}, "run_times": {"this_property": ["r²SCAN single point with band energies (17 atoms, 6×6×6 k-mesh, bands at 20 k-points): 14 s on 4 vCPUs (AMD EPYC).", "r²SCAN single point with band energies, 8 runs (17 atoms, 6×6×6 k-mesh): from 7 s (bands at 35 k-points) to 24 s (bands at 320 k-points) on 16 vCPUs (AMD EPYC), summing to 2.1 min.", "BoltzTraP2, band interpolation and Boltzmann transport, 5 runs (17 atoms): from 6 s (5 bands, 20 irreducible k-points) to 13 s (7 bands, 444 irreducible k-points) on 4 vCPUs (AMD EPYC), summing to 41 s.", "Together these used 37 vCPU-minutes."]}}